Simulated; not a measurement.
{"material": "LuNiC2", "space_group": "Amm2 (38)", "method": "Plane-wave PAW DFT in our DFT code, on a perfect, fully ordered crystal, which may really be disordered, or stable only at another pressure or temperature. The main method, r²SCAN, relaxed it at 0 K within its space group, and searched its primitive cell for a lower electronic or magnetic state. Its Fermi surface is in r²SCAN, PBEsol, LAK (the meta-GGA of Lebeda, Aschebrock and Kümmel), HSE06 and r²SCAN with spin–orbit coupling, all from that structure and any moments, with no further search. Spin–orbit coupling is left out unless it's named. The interpolated bands were cut into sheets at a row of energies, for a thermal mean at 295 K, and Chambers's formula was summed over the electrons' semiclassical orbits on them, without magnetic breakdown. Except in any section on phonons, the scattering isn't calculated. Every state is assumed to have either the same mean free path λ or the same relaxation time, whose size then cancels from the weak-field Hall coefficient. The Hall tensors for assumed scattering in r²SCAN, PBEsol, LAK, HSE06 and r²SCAN with spin–orbit coupling, at 295 and 0 K, and any bands' parts of them, come instead from further runs, in which our own code summed the weak-field limit of Chambers's formula over the sheets' triangles, with no orbits. Those sheets were cut at the usual accuracy.", "definitions": "The Hall tensor R is that of E = (R B) × J, and is negative for electrons. Its mean is a third of its trace. The Hall density is 1/|eR|, from that mean, and counts the carriers only for a single round pocket. ρλ is the resistivity times an equal path, and its mean is that of the mean conductivity. The Hall mobility is the size of the mean R over the mean resistivity, so in an anisotropic metal it mixes directions. It's left out where the anisotropy is extreme, or puts it above the mobility for every choice of axes. The ballistic conductance is per area of the named plane. x lies along a, y in the plane of a and b, and z at right angles to both.", "tests": "Our tests, as shares of a Hall tensor's largest component (or of 0.5e-10 m³/C, if that is more), for assumed scattering: in the main method, finer meshes and sheets moved about 4,000 metals' tensors at 0 K by a median 0.3%, about one in 100 by over 10%, and the worst by 56%. Our own sum over the triangles stands in for the orbits where the usual sheets failed, where ρλ differs over tenfold between directions, or where the tensors at 0 and 295 K lie very far apart. In PBEsol, VASP with BoltzTraP2 repeated 131 cells of up to 8 atoms within a median 2.5% for equal paths and 5% for equal times, though a tenth were over about 20% off, and the worst 73%. The finer settings moved the mean transverse magnetoresistance at 100 T nm by a median 0.3% of itself and up to 20%, where it's over 0.001%. HSE06's k-mesh is twice as coarse as the others', and neither it nor the phonons' meshes were tested.", "lab_check": "Our Hall coefficients missed their lab check, which was fixed beforehand for equal paths. In 15 nonmagnetic compounds at room temperature, two of them silicides and none an aluminide, the main method's differed from the measured ones by a median 59%, with one sign wrong, and 5 of 14 elements' signs were wrong too. For equal times the compounds' differed by 57%, with no sign wrong. With the phonons' own scattering they differed by 39%, with no sign wrong, in the 14 that gave a value. Most of the measurements are of films or were read off figures, and three doubtful ones were left out. Other studies of three of our worst misses, which we looked for only afterwards, differ from those used by up to tenfold and lie nearer to ours, so these figures may overstate our errors up to twofold.", "series": ["Crystals in Amm2 with 2 C, 1 Ni and 1 X in the primitive cell: Hall coefficients"], "doubts": ["Some of these results are doubtful; see the notes after them."], "with_the_phonons'_scattering": {"method": "The linearised Boltzmann equation was solved at 295 K, at each functional's own 0 K lattice and without spin–orbit coupling, with harmonic phonons and their couplings from density-functional perturbation theory. It leaves out thermal expansion, anharmonicity, defects and all other scattering. The mean free path is ρλ over the resistivity, averaged over three axes.", "no_result": {"r²SCAN": "Its harmonic phonons have imaginary modes, of up to 11i meV, beside which the scattering has no converged value.", "PBEsol": "Its harmonic phonons have imaginary modes, of up to 8.4i meV, beside which the scattering has no converged value.", "RPBE": "Its harmonic phonons have imaginary modes, of up to 9.4i meV, beside which the scattering has no converged value."}}, "Hall_coefficient_at_295_K_for_assumed_scattering_1e-10_m3_C": {"r²SCAN": {"equal_mean_free_paths": {"field along a": 26.9, "field along b": -2.45, "field along c": -1.13, "mean": 7.79}, "equal_relaxation_times": {"field along a": 36.9, "field along b": 0.197, "field along c": 1.12, "mean": 12.7}}, "PBEsol": {"equal_mean_free_paths": {"field along a": 21.7, "field along b": -2.03, "field along c": -1.1, "mean": 6.2}, "equal_relaxation_times": {"field along a": 33.2, "field along b": 0.975, "field along c": 1.36, "mean": 11.8}}, "LAK": {"equal_mean_free_paths": {"field along a": 30.1, "field along b": -2.59, "field along c": -1.06, "mean": 8.81}, "equal_relaxation_times": {"field along a": 40.1, "field along b": -0.188, "field along c": 0.995, "mean": 13.6}}, "HSE06": {"equal_mean_free_paths": {"field along a": 39.8, "field along b": -2.97, "field along c": -1.01, "mean": 11.9}, "equal_relaxation_times": {"field along a": 47.0, "field along b": -0.909, "field along c": 0.067, "mean": 15.4}}, "r²SCAN with spin–orbit coupling": {"equal_mean_free_paths": {"field along a": 26.8, "field along b": -2.44, "field along c": -1.12, "mean": 7.75}, "equal_relaxation_times": {"field along a": 36.4, "field along b": 0.176, "field along c": 1.12, "mean": 12.6}}}, "its_mean_for_equal_paths": {"sign": "All 5 methods with a value have it positive, though they share that assumption.", "range_across_methods_1e-10_m3_C": 5.7, "as_percent_of_their_mean_size": 67.0}, "from_that_mean": {"r²SCAN": {"sign": "as of holes", "Hall_density_1e22_per_cm3": 0.801, "Hall_density_per_atom": 0.0914, "Hall_mobility_for_each_nm_of_path_cm2_V_s": 3.7}, "PBEsol": {"sign": "as of holes", "Hall_density_1e22_per_cm3": 1.01, "Hall_density_per_atom": 0.115, "Hall_mobility_for_each_nm_of_path_cm2_V_s": 2.99}, "LAK": {"sign": "as of holes", "Hall_density_1e22_per_cm3": 0.708, "Hall_density_per_atom": 0.0808, "Hall_mobility_for_each_nm_of_path_cm2_V_s": 4.15}, "HSE06": {"sign": "as of holes", "Hall_density_1e22_per_cm3": 0.523, "Hall_density_per_atom": 0.0597, "Hall_mobility_for_each_nm_of_path_cm2_V_s": 5.51}, "r²SCAN with spin–orbit coupling": {"sign": "as of holes", "Hall_density_1e22_per_cm3": 0.805, "Hall_density_per_atom": 0.0919, "Hall_mobility_for_each_nm_of_path_cm2_V_s": 3.68}}, "by_band_in_r²SCAN_for_equal_paths": {"about": "The bands near the Fermi level, upwards in energy, but for those with next to no part. Two that a screw axis sticks together on a face of the zone count as one.", "bands": [{"percent_of_the_conductivity": 100.0, "part_of_the_mean_Hall_coefficient_1e-10_m3_C": 7.85}, {"percent_of_the_conductivity": 0.0, "part_of_the_mean_Hall_coefficient_1e-10_m3_C": -0.063}]}, "magnetoresistance": {"about": "The rise of the resistivity in a field, in % and to no finer than 0.001, for equal paths. It depends only on the field times the path. A mean is over fields and currents along x, y and z. These values have no lab check.", "transverse_mean": {"r²SCAN": {"100 T nm": 0.43, "1000 T nm": 19.0}, "PBEsol": {"100 T nm": 0.47, "1000 T nm": 21.0}, "LAK": {"100 T nm": 0.44, "1000 T nm": 19.0}, "HSE06": {"100 T nm": 0.51, "1000 T nm": 20.0}, "r²SCAN with spin–orbit coupling": {"100 T nm": 0.44, "1000 T nm": 20.0}}, "longitudinal_mean": {"r²SCAN": {"100 T nm": 0.19, "1000 T nm": 11.0}, "PBEsol": {"100 T nm": 0.21, "1000 T nm": 12.0}, "LAK": {"100 T nm": 0.18, "1000 T nm": 10.0}, "HSE06": {"100 T nm": 0.18, "1000 T nm": 10.0}, "r²SCAN with spin–orbit coupling": {"100 T nm": 0.19, "1000 T nm": 11.0}}, "in_r²SCAN_at_100_T_nm": {"field along x": {"current along x": 0.014, "current along y": 0.48, "current along z": 0.73}, "field along y": {"current along x": 0.016, "current along y": 0.16, "current along z": 0.82}, "field along z": {"current along x": 0.018, "current along y": 0.54, "current along z": 0.4}}}, "Fermi_surface": {"r²SCAN": {"rho_lambda_1e-16_ohm_m2": {"along a": 9.92, "along b": 37.0, "along c": 67.8, "mean": 21.0}, "mean_speed_1e5_m_s": 4.95, "ballistic_conductance_1e15_S_m2": {"(001)": 0.172, "(100)": 0.585, "(010)": 0.265, "(110)": 0.47, "(101)": 0.511, "(011)": 0.236, "(111)": 0.433}}, "PBEsol": {"rho_lambda_1e-16_ohm_m2": {"along a": 10.1, "along b": 36.6, "along c": 55.5, "mean": 20.7}, "mean_speed_1e5_m_s": 4.56, "ballistic_conductance_1e15_S_m2": {"(001)": 0.199, "(100)": 0.584, "(010)": 0.267, "(110)": 0.47, "(101)": 0.511, "(011)": 0.245, "(111)": 0.434}}, "LAK": {"rho_lambda_1e-16_ohm_m2": {"along a": 9.85, "along b": 37.2, "along c": 78.8, "mean": 21.3}, "mean_speed_1e5_m_s": 5.15, "ballistic_conductance_1e15_S_m2": {"(001)": 0.155, "(100)": 0.585, "(010)": 0.265, "(110)": 0.469, "(101)": 0.51, "(011)": 0.23, "(111)": 0.432}}, "HSE06": {"rho_lambda_1e-16_ohm_m2": {"along a": 9.72, "along b": 37.2, "along c": 112.0, "mean": 21.6}, "mean_speed_1e5_m_s": 6.67, "ballistic_conductance_1e15_S_m2": {"(001)": 0.123, "(100)": 0.586, "(010)": 0.265, "(110)": 0.469, "(101)": 0.509, "(011)": 0.223, "(111)": 0.43}}, "r²SCAN with spin–orbit coupling": {"rho_lambda_1e-16_ohm_m2": {"along a": 9.92, "along b": 36.9, "along c": 67.9, "mean": 21.0}, "mean_speed_1e5_m_s": 4.94, "ballistic_conductance_1e15_S_m2": {"(001)": 0.173, "(100)": 0.585, "(010)": 0.265, "(110)": 0.47, "(101)": 0.511, "(011)": 0.236, "(111)": 0.433}}}, "at_0_K": {"Hall_coefficient_1e-10_m3_C": {"r²SCAN": {"equal_mean_free_paths": {"field along a": 27.5, "field along b": -2.46, "field along c": -1.12, "mean": 7.97}, "equal_relaxation_times": {"field along a": 37.2, "field along b": 0.159, "field along c": 1.12, "mean": 12.8}}}, "largest_change_of_a_component_with_finer_meshes_and_sheets_in_r²SCAN": {"equal_mean_free_paths": {"1e-10_m3_C": 0.045, "percent_of_the_largest_component": 0.2}, "equal_relaxation_times": {"1e-10_m3_C": 0.038, "percent_of_the_largest_component": 0.1}}}, "copper_calculated_likewise": {"Hall_coefficient_at_295_K_1e-10_m3_C": {"with_the_phonons'_scattering": {"r²SCAN": -0.399, "PBEsol": -0.389, "RPBE": -0.477}, "equal_mean_free_paths": {"r²SCAN": -0.357, "PBEsol": -0.358, "LAK": -0.35, "HSE06": -0.375}, "equal_relaxation_times": {"r²SCAN": -0.452, "PBEsol": -0.453, "LAK": -0.444, "HSE06": -0.472}}, "transverse_magnetoresistance_at_100_T_nm_percent": {"r²SCAN": 0.027, "PBEsol": 0.027, "LAK": 0.027, "HSE06": 0.028}}, "structure_in_r²SCAN": {"conventional_cell": {"lengths_A": [3.4606, 4.4556, 5.9227], "angles_deg": [90.0, 90.0, 90.0]}, "primitive_vectors_A": [[3.4606, 0.0, 0.0], [0.0, 2.2278, 2.9613], [0.0, -2.2278, 2.9613]], "fractional_sites": [["Lu", 0.0, 0.0001, 0.0001], ["Ni", 0.5, 0.3908, 0.3908], ["C", 0.5, 0.8542, 0.5463], ["C", 0.5, 0.5463, 0.8542]]}, "notes_on_the_results": {"doubts": ["Its lattice has imaginary harmonic phonons at 295 K in r²SCAN, PBEsol and RPBE, of up to 11i meV. Whether the real crystal keeps this structure wasn't calculated. In PBEsol the program warned that its phonons hadn't converged with their meshes.", "For a field along at least one axis, the Hall coefficient's sign depends on the scattering.", "In r²SCAN its ρλ differs 6.8-fold between directions, so a polycrystal's Hall coefficient can lie far from this mean."]}, "run_times": ["r²SCAN relaxation of the crystal, with a search for lower electronic states, in our DFT code (4 atoms): 128 s on 32 vCPUs (AMD EPYC 9755).", "r²SCAN Fermi sheets at 295 K, with their orbits in a magnetic field, in our DFT code (4 atoms): 54 s on 16 vCPUs (AMD EPYC 9755).", "r²SCAN Fermi sheets at 0 K, with their orbits in a magnetic field, in our DFT code, 2 runs (4 atoms): 17 to 31 s each on 16 vCPUs (AMD EPYC, Intel Xeon).", "PBEsol Fermi sheets at 295 K, with their orbits in a magnetic field, in our DFT code (4 atoms): 20 s on 16 vCPUs (AMD EPYC).", "LAK Fermi sheets at 295 K, with their orbits in a magnetic field, in our DFT code (4 atoms): 46 s on 16 vCPUs (AMD EPYC 9755).", "HSE06 Fermi sheets at 295 K, with their orbits in a magnetic field, in our DFT code (4 atoms): 60 s on 16 vCPUs (Intel Xeon).", "r²SCAN with spin–orbit coupling Fermi sheets at 295 K, with their orbits in a magnetic field, in our DFT code (4 atoms): 75 s on 16 vCPUs (Intel Xeon).", "r²SCAN phonons and their Hall coefficient, in our DFT code (4 atoms): 1,469 s on 32 vCPUs (AMD EPYC 9755).", "PBEsol relaxation of the crystal, with a search for lower electronic states, in our DFT code (4 atoms): 80 s on 32 vCPUs (Intel Xeon).", "PBEsol phonons and their Hall coefficient, in our DFT code (4 atoms): 687 s on 32 vCPUs (Intel Xeon).", "RPBE relaxation of the crystal, with a search for lower electronic states, in our DFT code (4 atoms): 70 s on 32 vCPUs (Intel Xeon).", "RPBE phonons and their Hall coefficient, in our DFT code (4 atoms): 2,322 s on 32 vCPUs (Intel Xeon).", "r²SCAN Fermi sheets at 295 K, for the sum over their triangles, in our DFT code (4 atoms): 41 s on 16 vCPUs (Intel Xeon).", "PBEsol Fermi sheets at 295 K, for the sum over their triangles, in our DFT code (4 atoms): 24 s on 16 vCPUs (AMD EPYC).", "LAK Fermi sheets at 295 K, for the sum over their triangles, in our DFT code (4 atoms): 104 s on 16 vCPUs (Intel Xeon).", "HSE06 Fermi sheets at 295 K, for the sum over their triangles, in our DFT code (4 atoms): 88 s on 16 vCPUs (AMD EPYC).", "r²SCAN with spin–orbit coupling Fermi sheets at 295 K, for the sum over their triangles, in our DFT code (4 atoms): 207 s on 16 vCPUs (AMD EPYC).", "r²SCAN Fermi sheets at 0 K, for the sum over their triangles, in our DFT code (4 atoms): 67 s on 16 vCPUs (Intel Xeon)."]}